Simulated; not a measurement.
{"subject": "Segregation of Cl in place of Al to the Σ3 (111)[1-10] symmetric tilt boundary of IrAl (CsCl type)", "series": ["Guests in place of Al at the Σ3 (111)[1-10] symmetric tilt boundary of IrAl (CsCl type), in which the guest changes", "Cl in place of Al at the grain boundaries of IrAl (CsCl type), in which the boundary changes"], "method": "Plane-wave PAW r²SCAN, at a cutoff of 570 eV, with no spin–orbit coupling, zero-point energy or entropy. The periodic cell has 128 sites and one guest for every 0.62 nm² of the boundary, 8.5 Å from its images. Its size is fixed, and its second boundary, whose atoms are held, is 14.5 Å away. The learned potential PET-MAD proposed forms at the boundary from 24 starts. r²SCAN relaxed 3 of those forms, mostly the likeliest to be lowest. The perfect crystal, in a cell of 128 sites, was searched likewise. Throughout, the perfect crystal included, the guest replaces one Al atom. It may prefer another sort of site, which isn't compared here. A guest beside a vacancy wasn't tried, and a large one may lie lower there. Relaxations ran to 0.015 eV/Å, looser than the program's default, on 6 k-points with a Gaussian smearing of 0.25 eV. Each energy is a single point on 32 k-points, at a smearing of 0.15 eV, with a search for lower electronic states, extrapolated to no smearing. In those the program solves a few k-points and interpolates to the rest, which isn't its default, and the search's trials take a coarser mesh. The other cells' meshes are about as dense. The other methods are such single points on r²SCAN's lowest structures, scaled to their own volume of IrAl: PBEsol (390 eV, lengths × 0.9984) and RPBE (390 eV, lengths × 1.0128). Neighbours are an element's atoms up to 1.25 times as far as its nearest. A segregation energy is a form's energy less that of the guest's lowest form in the perfect crystal, so a negative one means that the boundary binds it. The perfect crystal's lowest form was also relaxed in r²SCAN in a cell of 432 sites. That changes its lowest energy by -0.22 eV in r²SCAN, and the segregation energies count from there. PBEsol and RPBE take r²SCAN's change. Whether the guest would dissolve or precipitate isn't tested.", "known_errors": "In our tests on 6 cases in conducting compounds, twice the area moved the lowest segregation energy by 0.03 eV on average (3% of the mean size, and at most 0.05 eV), and the change in the work of separation by 0.02 eV on average (2% of the mean size, and at most 0.03 eV). Harder searches on other potentials found a form over 0.05 eV lower, in the bulk or at the boundary, in 1 of 20 random cases, and on the faces in 1 of 20. The wider cells were of NiAl, RuAl and TiN, the searches were in those, ZrN and TaN, and neither had a silicide or an antisite. Perfect IrAl is barely stable against vacancies, and in r²SCAN slightly unstable. ", "lab_check": "Too few measurements could be compared to pass or fail our segregation energies in conducting compounds. Against the only one, a loosely measured free energy in NiAl, r²SCAN bound the guest too strongly, by 438% of the measured size.", "clean_boundary": {"method": "r²SCAN", "crystal": "CsCl type", "sigma": 3, "disorientation_deg": 60.0, "energy_J_m2": 1.556, "excess_volume_A": 0.63, "work_of_separation_J_m2": 3.53, "roomiest_hole_radius_A": 2.11, "roomiest_hole_radius_in_the_bulk_A": 1.67, "repeat_in_coincidence_cells": 1, "found_by": "A search of 949 trials on interatomic potentials, ranked by the learned PET-MAD, varied the grains' slide, the boundary's number of atoms and its repeat, at the crystal's composition. r²SCAN relaxed the lowest candidates, and this is the lowest of those that ended soundly, or the simplest that ties with it."}, "in_the_perfect_crystal": [{"form": "in place of Al", "r²SCAN": {"site_without_the_guest": {"neighbours": "8 Ir at a mean 2.59 Å and 6 Al at a mean 2.99 Å", "Voronoi_volume_A3": 13.4}, "guest_to_neighbours_A": {"Ir": [2.71, 2.71, 2.71, 2.71, 2.71, 2.71, 2.71, 2.71], "Al": [2.97, 2.97, 2.97, 2.97, 2.97, 2.97]}, "guest_Voronoi_volume_A3": 14.7, "largest_move_of_the_host_A": 0.12, "guest_Bader_charge_e": -0.51}}], "at_the_boundary": [{"form": "in place of Al, on the plane (the roomiest site)", "such_places_per_nm2": 6.44, "r²SCAN": {"site_without_the_guest": {"neighbours": "8 Ir at a mean 2.81 Å and 6 Al at a mean 3.13 Å", "Voronoi_volume_A3": 17.4}, "guest_off_that_site_A": 0.67, "guest_to_neighbours_A": {"Ir": [2.36, 2.36, 2.92, 2.92], "Al": [2.82, 2.82, 3.24, 3.24]}, "guest_Voronoi_volume_A3": 18.2, "largest_move_of_the_host_A": 0.11, "guest_Bader_charge_e": -0.45, "segregation_energy_eV": -1.91}}, {"form": "in place of Al, 1.2 Å from the plane (the tightest site)", "such_places_per_nm2": 12.88, "r²SCAN": {"site_without_the_guest": {"neighbours": "7 Ir at a mean 2.61 Å and 6 Al at a mean 3.09 Å", "Voronoi_volume_A3": 15.2}, "guest_off_that_site_A": 0.78, "guest_to_neighbours_A": {"Ir": [2.44, 2.46, 2.46], "Al": [2.94, 2.94, 2.95, 3.18, 3.57, 3.57, 3.57]}, "guest_Voronoi_volume_A3": 16.9, "largest_move_of_the_host_A": 0.24, "guest_Bader_charge_e": -0.51, "segregation_energy_eV": -1.55}}], "lowest_form": {"segregation_energy_eV": {"r²SCAN": -1.91, "PBEsol": -1.39, "RPBE": -1.44}, "agreement": "The methods agree on the sign. In r²SCAN, PBEsol and RPBE the boundary binds the guest. They span 0.52 eV, or 27% of the largest."}, "cohesion": {"method": "The cell is parted at the weakest cut that was found for the clean boundary (others may be as weak) by 13 Å of vacuum, with a dipole correction, and relaxed. The change in the work of separation is the guest's energy on the faces less that in its lowest form at the boundary (Rice and Wang's measure), so a positive one strengthens it and a negative one embrittles it. This is ideal brittle parting, with no plasticity, and it matters only as far as the guest gathers there. r²SCAN relaxed 3 of the potential's forms on the faces.", "lab_check": "Too few measurements could be compared to pass or fail our changes to cohesion in conducting compounds. r²SCAN had the right sign for 0 of 2 guests that mechanical tests find to strengthen NiAl's boundaries, or for 2 of 2 with the guest left where the cut finds it. No other compound was checked.", "doubts": ["Some of these results are doubtful; see the notes after them."], "with_the_guest_in_its_lowest_form_on_or_just_under_either_face": {"form": "in place of Al, 0.9 Å beyond the outermost plane of a face that ends in Ir", "r²SCAN": {"site_without_the_guest": {"neighbours": "7 Ir at a mean 2.59 Å and 3 Al at a mean 3.04 Å"}, "guest_off_that_site_A": 1.48, "guest_to_neighbours_A": {"Ir": [2.45, 2.45, 2.45]}, "largest_move_of_the_host_A": 0.21, "guest_Bader_charge_e": -0.44, "change_in_work_function_eV": 0.05, "segregation_energy_eV": -5.55}, "change_in_work_of_separation_eV_per_guest": {"r²SCAN": -3.64, "PBEsol": -3.3, "RPBE": -3.18}, "at_this_coverage": {"r²SCAN": {"J_m2": -0.94, "percent_of_the_clean_work": -26.6}}, "agreement": "The methods agree on the sign. In r²SCAN, PBEsol and RPBE it lowers the work of separation of the boundary. They span 0.46 eV, or 13% of the largest."}, "with_the_guest_left_where_that_cut_finds_it": {"form": "1.6 Å beyond the outermost plane of a face that ends in Ir, with one Al site left empty on the other face", "r²SCAN": {"site_without_the_guest": {"neighbours": "4 Ir at a mean 2.59 Å and 3 Al at a mean 2.85 Å"}, "guest_to_neighbours_A": {"Al": [2.41], "Ir": [2.6, 2.61]}, "largest_move_of_the_host_A": 0.11, "guest_Bader_charge_e": -0.59, "change_in_work_function_eV": 0.09, "segregation_energy_eV": -4.98}, "change_in_work_of_separation_eV_per_guest": {"r²SCAN": -3.07, "PBEsol": -2.79, "RPBE": -3.03}, "at_this_coverage": {"r²SCAN": {"J_m2": -0.79, "percent_of_the_clean_work": -22.4}}, "agreement": "The methods agree on the sign. In r²SCAN, PBEsol and RPBE it lowers the work of this parting, which isn't the easiest. They span 0.28 eV, or 9% of the largest."}, "notes_on_the_results": {"doubts": ["So its faces are metastable, and the value of a guest that disturbs them is unsure by up to about 0.3 eV."]}}, "structure": {"about": "The lowest form at the boundary, relaxed in r²SCAN, in Å, from the guest outwards. The boundary is normal to z.", "cell": [[8.467, 0.0, 0.0], [4.234, 7.333, 0.0], [0.0, 0.0, 28.918]], "atoms": "Cl 0.00 0.00 0.00; Ir -0.37 -1.88 1.38; Ir -0.37 -1.88 -1.38; Al 1.81 -0.63 2.07; Al 1.81 -0.63 -2.07; Ir 1.87 1.84 1.28; Ir 1.87 1.84 -1.28; Ir -0.34 0.58 3.04; Ir -0.34 0.58 -3.04; Al -2.48 -0.62 1.99; Al -2.48 -0.62 -1.99; Ir -2.50 1.83 1.27; Ir -2.50 1.83 -1.27; Al -0.33 2.99 1.95; Al -0.33 2.99 -1.95; Al 1.82 -3.09 0.00; Al -2.45 -3.03 0.00; Al 3.94 0.51 0.00; Al -0.33 -1.88 3.83; Al -0.33 -1.88 -3.83; Al 1.78 1.81 3.80; Al 1.78 1.81 -3.80; Ir 1.80 -3.09 2.99; Ir 1.80 -3.09 -2.99; Al -2.45 1.81 3.80; Al -2.45 1.81 -3.80; Ir -2.46 -3.09 2.98; Ir -2.46 -3.09 -2.98; Ir 3.90 0.58 3.00; Ir 3.90 0.58 -3.00; Ir 1.79 -0.64 4.70; Ir 1.79 -0.64 -4.70; Ir -4.59 -1.87 -1.31; Ir -4.59 -1.87 1.31; Al 3.91 3.03 1.98; Al 3.91 3.03 -1.98; Ir -2.45 -0.64 4.69; Ir -2.45 -0.64 -4.69; Al -0.33 0.58 5.52; Al -0.33 0.58 -5.52; Ir -0.33 3.03 4.68; Ir -0.33 3.03 -4.68; Al -4.56 -1.87 -3.80; Al -4.56 -1.87 3.80; Al 1.78 -3.09 5.51; Al 1.78 -3.09 -5.51; Ir -0.33 -1.87 6.40; Ir -0.33 -1.87 -6.40; Al -2.45 -3.09 5.51; Al -2.45 -3.09 -5.51; Al 3.90 0.58 5.52; Al 3.90 0.58 -5.52; Ir 3.90 3.02 4.68; Ir 3.90 3.02 -4.68; Ir 1.78 1.80 6.40; Ir 1.78 1.80 -6.40; Ir -2.45 1.80 6.39; Ir -2.45 1.80 -6.39; Al 1.78 -0.64 7.25; Al 1.78 -0.64 -7.25; Al -2.45 -0.65 7.25; Al -2.45 -0.65 -7.25; Al -0.33 3.02 7.24; Al -0.33 3.02 -7.24; Ir -4.57 -1.87 6.40; Ir -4.57 -1.87 -6.40; Ir -0.33 0.58 8.10; Ir -0.33 0.58 -8.10; Al 3.90 3.02 7.25; Al 3.90 3.02 -7.25; Ir 1.78 -3.09 8.10; Ir 1.78 -3.09 -8.10; Ir -2.45 -3.09 8.10; Ir -2.45 -3.09 -8.10; Ir 3.90 0.58 8.10; Ir 3.90 0.58 -8.10; Al -0.34 -1.87 8.98; Al -0.34 -1.87 -8.98; Al 1.78 1.80 8.98; Al 1.78 1.80 -8.98; Al -2.45 1.80 8.98; Al -2.45 1.80 -8.98; Ir 1.78 -0.65 9.81; Ir 1.78 -0.65 -9.81; Ir -2.45 -0.65 9.81; Ir -2.45 -0.65 -9.81; Al -4.57 -1.87 8.98; Al -4.57 -1.87 -8.98; Ir -0.34 3.02 9.81; Ir -0.34 3.02 -9.81; Al -0.34 0.58 10.68; Al -0.34 0.58 -10.68; Ir 3.90 3.02 9.81; Ir 3.90 3.02 -9.81; Al 1.78 -3.09 10.68; Al 1.78 -3.09 -10.68; Al -2.45 -3.09 -10.68; Al -2.45 -3.09 10.68; Al 3.90 0.58 -10.68; Al 3.90 0.58 10.68; Ir -0.34 -1.87 11.50; Ir -0.34 -1.87 -11.50; Ir 1.78 1.80 11.50; Ir 1.78 1.80 -11.50; Ir -2.45 1.80 11.50; Ir -2.45 1.80 -11.50; Ir -4.57 -1.87 11.50; Ir -4.57 -1.87 -11.50; Al 1.78 -0.65 12.50; Al 1.78 -0.65 -12.50; Al -2.45 -0.65 12.50; Al -2.45 -0.65 -12.50; Al -0.34 3.02 12.50; Al -0.34 3.02 -12.50; Ir -0.34 0.58 -13.17; Ir -0.34 0.58 13.17; Al 3.90 3.02 12.50; Al 3.90 3.02 -12.50; Ir 1.78 -3.09 -13.17; Ir 1.78 -3.09 13.17; Ir 3.90 0.58 -13.17; Ir 3.90 0.58 13.17; Ir -2.45 -3.09 -13.17; Ir -2.45 -3.09 13.17; Al -0.34 -1.87 14.46; Al 1.78 1.80 14.46; Al -2.45 1.80 14.46; Al -4.57 -1.87 14.46"}, "run_times": ["relaxations with the learned potential PET-MAD, which propose the guest's sites, 3 runs (128 atoms): 36 to 70 s each on 16 vCPUs (Intel Xeon).", "r²SCAN relaxation, 8 runs (128 atoms): 139 to 749 s each on 8 vCPUs (AMD EPYC, Intel Xeon).", "r²SCAN single point, with a search for lower electronic states, in the DFT code, 4 runs (128 atoms): 34 to 106 s each on one H200.", "r²SCAN single point, with a search for lower electronic states, in the DFT code, 4 runs (128 atoms): 317 to 607 s each on 16 vCPUs (AMD EPYC).", "PBEsol stresses of the perfect crystal, for its lattice, in the DFT code (2 atoms): 8 s on 16 vCPUs (AMD EPYC).", "PBEsol single point, with a search for lower electronic states, in the DFT code, 2 runs (128 atoms): 86 to 252 s each on 16 vCPUs (AMD EPYC).", "PBEsol single point, with a search for lower electronic states, in the DFT code, 5 runs (128 atoms): 17 to 30 s each on one H200.", "RPBE stresses of the perfect crystal, for its lattice, in the DFT code (2 atoms): 8 s on 16 vCPUs (AMD EPYC).", "RPBE single point, with a search for lower electronic states, in the DFT code, 2 runs (128 atoms): 104 to 274 s each on 16 vCPUs (AMD EPYC).", "RPBE single point, with a search for lower electronic states, in the DFT code, 5 runs (128 atoms): 19 to 34 s each on one H200.", "r²SCAN relaxation, 2 runs (128 to 432 atoms): 13 to 20 s each on one H100.", "r²SCAN relaxation, 3 runs (128 atoms): 280 to 472 s each on 16 vCPUs (AMD EPYC).", "r²SCAN relaxation (128 atoms): 22 s on one H200.", "r²SCAN single point, with a search for lower electronic states, in the DFT code, 4 runs (128 to 432 atoms): 43 to 93 s each on one H100."]}